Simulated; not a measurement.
{"formula": "CoNi", "space_group": "P4/nmm", "property": "magnetic ground state among collinear orders", "method": {"name": "r²SCAN", "program": "dft", "known_error": "On metals of V to Ni other than oxides and halides in our tests, it told rightly whether a magnet has a net moment or is an antiferromagnet in 82 of 96, made strong magnets' net moments 14% too large on average, and gave moments to 13 of 22 that have no magnetic order. Its competing phases and elements may have used any of our builds. Put on one zero, their energies agreed within 0.13 meV per atom in nine of ten, but about one magnetic run in fifty ended in another state."}, "notes": ["The moments are spins alone, and a site's is that within a sphere whose radius is about 0.4 of its atom's shortest bond.", "Moments that are too large can reverse the polarisation's sign, as they do in iron.", "r²SCAN puts the magnetic metals Cr, Fe and Co too low in energy beside many of their compounds, so one that has been made can seem unstable, most of all where that element is among its competing phases.", "In our tests r²SCAN made most magnetic metals' net moments too large, a few by over half. A weak moment can be several times too large, and even a large one may not be real."], "caution": "Some of these results are doubtful; see the notes after them.", "values": {"magnetic_order": "ferromagnetic", "kind_of_order_is_decided_in_this_method": true, "net_moment_μB_per_formula_unit": 2.55, "magnetisation_T": 1.4, "site_moments_μB": {"Co": 1.97, "Ni": 0.76}, "spin_polarisation_at_fermi_level_percent": -67, "list_of_orders": [{"order": "parallel spins", "energy_meV_per_magnetic_atom": 0}, {"order": "spins opposed in none of the Co–Co pairs at 2.46 Å, half of the Ni–Ni pairs at 2.48 Å and none of the Co–Ni pairs at 3.47 Å (0.6 μB on Ni)", "energy_meV_per_magnetic_atom": 35}, {"order": "spins opposed in half of the Co–Co pairs at 2.46 Å, none of the Ni–Ni pairs at 2.48 Å and all of the Co–Ni pairs at 3.47 Å", "energy_meV_per_magnetic_atom": 125}]}, "measured": ["Measured on CoNi (alloy, Fm-3m): ordered moment 1.8 μB (for Co, neutron diffuse scattering).", "Measured on NiCo (Fm-3m): ordered moment 0.6 μB (for Ni, neutron diffraction).", "Measured on NiCo (Fm-3m): ordered moment 1.8 μB (for Co, neutron diffraction).", "Measured on NiCo (Fm-3m): saturation moment per atom 1.2 μB (extrapolated to 0 K and infinite field, magnetic induction).", "Measured on CoNi (alloy, Fm-3m): saturation moment per atom 1.235 μB (magnetic induction).", "Measured on Co0.5Ni0.5 (alloy, fcc, Fm-3m): saturation moment per atom 1.173 μB (298 K)."], "structure": {"origin_choice": 2, "cell": {"a": 2.47, "c": 6.959}, "sites": [["Co", "2c", 0.25, 0.25, 0.1241], ["Ni", "2c", 0.25, 0.25, 0.6264]], "relaxed_in": "r²SCAN", "starting_structure": "a calculated one from the Alexandria database"}, "ground_state": {"method": "r²SCAN", "program": "dft", "energy_above_hull_meV_per_atom": 27}, "notes_on_the_results": {"notes": ["By their coarse meshes of k-points, the list's energies can be several meV off.", "The polarisation is averaged over about 0.1 eV, and is negative since it favours the minority spin.", "The crystal lies 27 meV per atom above another structure of this formula, one from our own calculations in space group Pmma.", "This is the lowest state found from 17 collinear starts. The list's distances and energies, per Co or Ni atom, are from rougher runs with fewer k-points, on the structure relaxed from parallel spins. With the two compared states relaxed and with the full k-points, the best other state lies 35 meV per Co or Ni atom higher. The list leaves out further states, from +164 up."]}}